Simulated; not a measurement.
{"formula": "NaMoTeO6", "space_group": "P-31c", "property": "altermagnetism and spin splitting", "method": {"name": "r²SCAN", "program": "dft", "known_error": "Its classing of a given order agreed with a second analysis for all 137 antiferromagnets in our tests, so it is as sure as the calculated order and structure."}, "notes": ["These values belong to the calculated collinear order, which may well not be the real one, and another order would have others.", "The values leave out spin–orbit coupling.", "The remaining notes are on the crystal's structure and ground state.", "r²SCAN can choose the wrong magnetic order, or give one to a crystal that really has none."], "caution": "The crystal's structure or ground state is in some doubt; see the notes after the results.", "structure": {"cell": {"a": 5.264, "c": 10.179}, "sites": [["Na", "2b", 0, 0, 0], ["Mo", "2c", "1/3", "2/3", 0.25], ["Te", "2d", "2/3", "1/3", 0.25], ["O", "12i", 0.0022, 0.3907, 0.6434]], "relaxed_in": "r²SCAN", "starting_structure": "a calculated one from the Alexandria database"}, "values": {"is_altermagnet": false, "largest_spin_moment_within_a_sphere_μB": 0.43}, "ground_state": {"method": "r²SCAN", "program": "dft", "energy_above_hull_meV_per_atom": 113, "magnetic_order": "antiferromagnetic", "kind_of_order_is_decided_in_this_method": false}, "notes_on_the_results": {"notes": ["In the calculated order, spins are opposed in 2/3 of the Mo–Mo pairs at 5.26 Å and in half at 5.93 Å. The real crystal's pattern can be another.", "It isn't an altermagnet, since a translation takes one spin's atoms to the other's, which makes the two spins' bands the same at every k-point. None of the orders that were searched is one.", "The remaining notes are on the crystal's structure and ground state.", "The magnetic order is undecided, since the states that were compared may fill their orbitals differently.", "In its magnetic order, a distortion shifts atoms by up to 0.02 Å, which is averaged out in the structure that is given.", "Without a U, the gap in r²SCAN of a compound with moments on an open d shell can be several times too narrow."]}}